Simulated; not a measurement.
{"formula": "Ca2PtO4", "space_group": "Pbam", "property": "effective masses", "method": {"name": "r²SCAN without spin–orbit coupling or phonons, as the bare bands' conductivity masses, averaged over each edge's carriers at 300 K", "program": "The DFT code and BoltzTraP2 26.3.1", "known_error": "We have no test on the edges of a gap that may lie between d levels, whose masses depend strongly on the functional."}, "notes": ["A carrier's mass is the harmonic mean over directions.", "The distance to the next band is the least at one k-point, among the states within 0.1 eV of the edge.", "Spin–orbit coupling on its heavy atoms can change the masses markedly.", "Coordinates of k are in the reciprocal axes of the conventional cell.", "The remaining notes are on the crystal's structure and ground state.", "In our tests on compounds of Rh, Ir, Pd, Pt or Au with oxygen or a halogen, the gap in r²SCAN was typically 30 to 50% narrower than HSE06's, which may itself be too wide."], "caution": "Some of these results are doubtful; see the notes after them.", "values": {"electron_mass_mₑ": 1.2, "electron_masses_by_direction_mₑ": {"along c": 0.74, "along a": 1.3, "along b": 3.2}, "electron_density_of_states_mass_mₑ": 3.4, "effective_density_of_conduction_states_at_300_K_per_cm3": 1.5e+20, "conduction_bottom_at": "near k = (0.49, 0, 0.33)", "distance_to_the_next_conduction_band_eV": 0.0, "hole_mass_mₑ": 2.1, "hole_masses_by_direction_mₑ": {"along b": 1.5, "along c": 2.1, "along a": 3.6}, "hole_density_of_states_mass_mₑ": 2.7, "effective_density_of_valence_states_at_300_K_per_cm3": 1.1e+20, "valence_top_at": "zone-boundary point k = (0, 0, 0.5)", "distance_to_the_next_valence_band_eV": 0.36}, "structure": {"cell": {"a": 5.736, "b": 9.49, "c": 3.226}, "sites": [["Ca", "4g", 0.0781, 0.3154, 0], ["Pt", "2b", 0, 0, 0.5], ["O", "4g", 0.2127, 0.048, 0], ["O", "4h", 0.137, 0.8026, 0.5]], "relaxed_in": "r²SCAN", "starting_structure": "a calculated one from the Open Quantum Materials Database"}, "ground_state": {"method": "r²SCAN", "program": "dft", "energy_above_hull_meV_per_atom": 0, "magnetic_order": "none"}, "notes_on_the_results": {"notes": ["Two bands meet at the conduction bottom.", "With spin–orbit coupling the valence top is at Γ, so the holes' masses may differ from these.", "The gap of these bands, 1.41 eV, is well under HSE06's with spin–orbit coupling, 2.86, so their edges may be other states than the real ones, or have other shapes."]}, "run_times": {"this_property": ["r²SCAN single point with band energies, 3 runs (14 atoms, 60 k-points): from 8 s (bands at 4 k-points) to 16 s (bands at 60 k-points) on 4 vCPUs (AMD EPYC), summing to 33 s.", "r²SCAN single point with band energies, 4 runs (14 atoms, 60 k-points): from 10 s (bands at 320 k-points) to 15 s (bands at 254 k-points) on 16 vCPUs (AMD EPYC), summing to 52 s.", "BoltzTraP2, band interpolation and Boltzmann transport (14 atoms, 4 bands, 557 irreducible k-points): 20 s on 4 vCPUs (AMD EPYC).", "Together these used 17 vCPU-minutes."]}}